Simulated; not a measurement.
{"film": "amorphous Ga–Zn oxide (Ga:Zn = 2:1)", "defect": "one added H", "series": "Added H atoms in amorphous Ga–Zn oxide (Ga:Zn = 2:1), from site to site", "method": "Plane-wave PAW DFT in our DFT code, at the one k-point (¼, ¼, ¼) and at the film's own fixed lattice. r²SCAN found the structures, with the middle of a smooth cutoff at 330 eV in the searches and then at 540 eV. HSE06, DD-PBE0 and HISS are single points at those structures, at 510 eV. DD-PBE0 has 1/ε∞ = 0.313 of exact exchange, by the film's calculated ε∞, and HISS is a double range-separated hybrid. An even number of electrons was relaxed without spin, and then tested for a lower magnetic state in r²SCAN, but in the hybrids only at saddles with a narrow gap. \"HSE06, relaxed\" is no single point, but has each structure converged again in HSE06. At each charge DFT relaxed starting structures about the site, and for a full shell that stayed there a learned potential proposed more. The lowest form at the site was taken, which needn't be the lowest in the cell. Where hops were searched, it then settled, step by step, into any lower minimum that it reaches with its electrons kept, either over less than 0.2 eV or, if that minimum is no hop away, by a way no higher than its lowest hop. Values are for the settled form unless they say otherwise. H was searched throughout one sphere, of radius 3.5 Å about an O, so its forms lie at different places. At +1 it's a hydroxyl. At −1 it was searched as H⁻ on metal, and separately as a hydroxyl beside two electrons that metals trap within 4.2 Å of the H, and a level takes the lower of those in each method unless it says otherwise. That second search mostly began by drawing two metals together as the O between them made way. It had no learned potential, hops or settling, so how fast its form arises is unknown, and charge 0 wasn't started from it. A hop moves an O or H by over 1.5 Å to another site, or changes what an H is bonded to. It keeps any trapped electrons at every minimum and saddle on its way, and in r²SCAN has a barrier back of at least 0.15 eV. Its barrier is r²SCAN's highest saddle over the start, with no zero-point energy or correction for images. Where it has several, those within 0.1 eV of that one were tested too, and some lower ones, as where its prefactor is large. Its rate adds the waiting time over any of them that lengthens the wait by a quarter or more in some method. An untested one may still be the slowest. A rate is along that one way, and counts no time in any minimum but the start. A hop's end may fall further. A single hop may be undone, so these aren't the activation energies of diffusion. Climbing-image nudged elastic bands (NEBs) ran towards the likeliest neighbouring minima. A saddle was sought at each hump, and any that converged was relaxed down both sides, until saddles, or NEBs with no hump, joined the two ends, or a few rounds had run. The lowest hops found are given, with each sort of end in turn. Rates are from harmonic transition-state theory with quantum modes and no thermal expansion, times Skodje and Truhlar's tunnelling factor for a parabolic barrier. A prefactor is one saddle's rate divided by exp(−barrier/kT), so it includes the zero-point energy, which the barrier leaves out. Every method's rate has r²SCAN's prefactor, in which any other mode within 15 cm⁻¹ of zero counts as 15. The modes are the whole cell's, at the lower cutoff. Structures and charges are r²SCAN's. In, Ga and Zn count as bonded to O within 2.65, 2.35 and 2.5 Å, and to H within 2.45, 2.2 and 2.25. A bond to O is broken or made if it passes that by 0.15 Å on both sides. Coordinates are in Å from the O, the vacant site, the H or the middle of two H.", "film's_making": "The film is modelled by 8 cubic, periodic and stoichiometric cells of 168 atoms, with no surface and no hydrogen of their own. A learned potential cooled each from a melt, at 10 K/ps from 1,900 to 700 K, at no pressure. r²SCAN relaxed the cells to zero pressure, though a cube keeps a shear stress of about 1 GPa, and aged them: it put a vacancy (neutral, and +2) or a proton at each O, or a hydride beside each metal atom, relaxed, undid that and relaxed again, and kept any form that was over 0.04 eV lower with no O–O or metal–metal bond. A wider search can still find lower ones. A sputtered or ALD film isn't made so, and its structure may differ.", "known_errors": "At 34 sites r²SCAN's search was repeated with twice the effort and another seed. Of their 50 lowest barriers, 37 stayed within 0.05 eV. The rest moved by a median of 24%, and three several-fold, mostly as the defect began in another form. At the full cutoff and with opposite finite differences, 12 hops' r²SCAN prefactors moved by 0.08 of a decade (root mean square; 20%), but the harmonic approximation itself wasn't tested. Converged again in cells eight times as large, in r²SCAN at the lower cutoff, 61 barriers moved by 0.10 eV (root mean square; 12% of their mean), and most where the defect rearranges the film widely. Nine more had saddles whose filled level lay over r²SCAN's conduction edge or within 0.3 eV of it, and at least four of those ionised. Even with their electrons kept at the defect, the nine fell by 25% on average (17% in HSE06 at those structures), and two by over 75%. At the same structures, 31 r²SCAN barriers differed in VASP by 0.05 eV (root mean square; 6%). Against the RPA at the same structures, 36 barriers of defects with H were on average 12% lower in r²SCAN, and 7 to 8% in HSE06 and DD-PBE0, while HISS's scattered by 12%. For 24 of bare vacancies, the root mean square difference was 5% in HSE06 and DD-PBE0, 10% in r²SCAN and 14% in HISS. ", "lab_check": "We found no measurement of single hops in a film, or of H⁻'s, so only H⁺'s long-range diffusion was tested. For H⁺ in crystalline In₂O₃, HSE06's diffusivity at 450 °C was 6 times the measured one, within our bar of 30 times, but its activation energy was 44% (0.21 eV) too high, which misses our bar of 25%. In amorphous InGaZnO₄, HSE06's diffusivity (a geometric mean of eight cells) was off from four measured ones by a factor of 12 (from the logarithms' root mean square), within the bar of 30, being about 12 times too low at 100 °C and 19 times too high at 400. Its activation energy was 54% (0.44 eV) over the slope through those four, which misses the bar of 25%, and the other methods' were 46 to 68% over. The search was widened after the first comparison, in which HSE06 had a factor of 14 and 61%. The four are from one study, by way of a later paper's figure, of films rich in H whose ratio we took to be 1:1:1, and don't lie on one line: deuterium's slope up to 200 °C is 0.89 eV, and H's from 300 °C is 1.29. In crystalline ZnO, where we set no bar as measured slopes disagree, HSE06's diffusivity at 300 °C was about 85 times two measured ones, which traps may lower. Models of films' anneals and transistors' drift that were built on like calculations have missed their tests against measurements.", "cell": {"atoms": "Ga48 Zn24 O96", "side_Å": 12.94, "film's_density_g/cm³": 5.08}, "site": "cell 8, site 77, an O that was chosen at random, apart from its cell's others", "charges": [{"charge": "+1", "start": {"hydrogen_is": "a hydroxyl", "hydrogen": [{"nearest_O_Å": 0.968, "next_O_Å": 1.91, "between_those_O_Å": 2.69, "nearest_O's_metals": "Ga at 1.89 Å (5 O), Zn at 1.95 Å (4 O)", "Bader_charge_e": 0.61}]}, "search": "37 relaxations at neighbouring places, 45 NEBs and 51 saddles", "hops": [{"hop": "the proton moves to another O", "saddles_on_the_way": 1, "H_moves_Å": [2.53], "film's_change": {"furthest_move": "Zn by 1.71 Å", "move_over_0.5_Å": "2 Zn and 1 O", "bonds_broken": "1 Ga–O and 4 Zn–O", "bonds_made": "2 Zn–O"}, "saddle": {"its_unstable_mode_moves_most": "H", "hydrogen": [{"nearest_O_Å": 1.108, "next_O_Å": 1.34, "between_those_O_Å": 2.38, "nearest_O's_metals": "Ga at 1.91 Å (4 O), Zn at 2.01 Å (4 O), Zn at 2.08 Å (4 O)", "Bader_charge_e": 0.63}], "atoms_within_3.5_Å_of_the_moving_H_xyz": "H 0.00 0.00 0.00; O -0.45 0.28 -0.97; O -0.07 -0.32 1.30; Ga -2.04 0.53 0.05; O 0.66 -2.35 -0.60; Zn 0.84 1.48 -1.94; Zn 0.30 -2.17 1.44; Zn -0.77 -1.45 -2.07; Ga 0.28 0.87 2.64; O 2.47 0.36 -1.46; O -1.77 2.07 1.02; Ga 2.04 -1.43 -1.62; O -3.05 -0.95 0.42; Zn -0.18 3.24 0.55; O 0.95 2.48 2.06; O 0.84 -1.31 -3.05", "imaginary_wavenumber_cm⁻¹": 212}, "end": {"hydrogen_is": "a hydroxyl", "hydrogen": [{"nearest_O_Å": 0.99, "next_O_Å": 1.7, "between_those_O_Å": 2.65, "nearest_O's_metals": "Ga at 1.85 Å (4 O), Zn at 1.93 Å (4 O)", "Bader_charge_e": 0.63}]}, "end_over_the_start_eV": {"r²SCAN": 0.21, "HSE06": 0.18, "DD-PBE0": 0.15, "HISS": 0.07, "HSE06, relaxed": 0.17}, "barrier_eV": {"r²SCAN": 0.5, "HSE06": 0.49, "DD-PBE0": 0.48, "HISS": 0.45, "HSE06, relaxed": 0.49}, "barrier's_range_across_methods": {"eV": 0.05, "percent_of_their_mean": 10}, "zero-point_change_eV": -0.06, "rates": {"100 °C": {"prefactor_THz": 230.0, "log10_of_the_rate_per_second": {"r²SCAN": 7.6, "HSE06": 7.7, "DD-PBE0": 7.8, "HISS": 8.3, "HSE06, relaxed": 7.7}, "range_in_decades": 0.7, "H's_rate_over_D's": 2.2}, "250 °C": {"prefactor_THz": 140.0, "log10_of_the_rate_per_second": {"r²SCAN": 9.3, "HSE06": 9.4, "DD-PBE0": 9.5, "HISS": 9.8, "HSE06, relaxed": 9.4}, "range_in_decades": 0.5, "H's_rate_over_D's": 1.8}, "400 °C": {"prefactor_THz": 97.0, "log10_of_the_rate_per_second": {"r²SCAN": 10.3, "HSE06": 10.3, "DD-PBE0": 10.4, "HISS": 10.6, "HSE06, relaxed": 10.3}, "range_in_decades": 0.4, "H's_rate_over_D's": 1.6}}}, {"hop": "the proton moves to another O", "saddles_on_the_way": 2, "H_moves_Å": [2.17], "film's_change": {"furthest_move": "Zn by 1.61 Å", "move_over_0.5_Å": "2 Zn and 1 O", "bonds_broken": "1 Ga–O and 4 Zn–O", "bonds_made": "2 Zn–O"}, "saddle": {"its_unstable_mode_moves_most": "H", "hydrogen": [{"nearest_O_Å": 1.122, "next_O_Å": 1.3, "between_those_O_Å": 2.38, "nearest_O's_metals": "Ga at 1.90 Å (4 O), Zn at 2.00 Å (4 O), Zn at 2.07 Å (3 O)", "Bader_charge_e": 0.62}], "atoms_within_3.5_Å_of_the_moving_H_xyz": "H 0.00 0.00 0.00; O 0.91 -0.61 0.25; O -1.25 0.36 -0.03; Ga 0.05 -0.86 1.92; Ga -1.63 -0.65 -1.55; Zn 2.51 0.41 -0.39; Zn 0.75 -2.37 -0.84; O -0.28 0.92 2.45; Ga -1.92 1.67 1.08; O -1.12 -2.38 -0.95; O -0.48 -0.17 -2.91; O -1.33 -2.07 1.91; O 2.41 2.19 0.45; Zn 1.41 2.15 2.08; O -0.88 3.19 0.74", "imaginary_wavenumber_cm⁻¹": 231}, "end": {"hydrogen_is": "a hydroxyl", "hydrogen": [{"nearest_O_Å": 1.003, "next_O_Å": 1.58, "between_those_O_Å": 2.52, "nearest_O's_metals": "Ga at 1.91 Å (5 O), Ga at 1.92 Å (4 O)", "Bader_charge_e": 0.62}]}, "end_over_the_start_eV": {"r²SCAN": 0.51, "HSE06": 0.51, "DD-PBE0": 0.49, "HISS": 0.42, "HSE06, relaxed": 0.51}, "barrier_eV": {"r²SCAN": 0.67, "HSE06": 0.69, "DD-PBE0": 0.68, "HISS": 0.64, "HSE06, relaxed": 0.68}, "barrier's_range_across_methods": {"eV": 0.05, "percent_of_their_mean": 7}, "zero-point_change_eV": -0.06, "other_saddles_that_slow_it": [{"over_r²SCAN's_highest_eV": {"r²SCAN": -0.09, "HSE06": -0.05, "DD-PBE0": -0.03, "HISS": 0.01}, "imaginary_wavenumber_cm⁻¹": 74, "zero-point_change_eV": -0.01, "prefactor_THz": {"100 °C": 160.0, "250 °C": 170.0, "400 °C": 180.0}}], "rates": {"100 °C": {"prefactor_THz": 360.0, "log10_of_the_rate_per_second": {"r²SCAN": 5.4, "HSE06": 5.1, "DD-PBE0": 5.1, "HISS": 5.3, "HSE06, relaxed": 5.1}, "range_in_decades": 0.4, "H's_rate_over_D's": 2.1}, "250 °C": {"prefactor_THz": 210.0, "log10_of_the_rate_per_second": {"r²SCAN": 7.8, "HSE06": 7.6, "DD-PBE0": 7.5, "HISS": 7.8, "HSE06, relaxed": 7.6}, "range_in_decades": 0.2, "H's_rate_over_D's": 1.7}, "400 °C": {"prefactor_THz": 150.0, "log10_of_the_rate_per_second": {"r²SCAN": 9.1, "HSE06": 8.9, "DD-PBE0": 8.9, "HISS": 9.1, "HSE06, relaxed": 8.9}, "range_in_decades": 0.2, "H's_rate_over_D's": 1.5}}, "notes": ["Its rates, and H's over D's (in r²SCAN), count the other saddle given too, while the barrier and the prefactor beside them are those of r²SCAN's highest alone. A height over it is from single points at both saddles, as the search left them, with spin tested only at a narrow gap. Relaxed HSE06 takes HSE06's."]}, {"hop": "the proton moves to another O", "saddles_on_the_way": 2, "H_moves_Å": [3.46], "film's_change": {"furthest_move": "Zn by 1.45 Å", "move_over_0.5_Å": "2 Zn, 1 O and 1 Ga", "bonds_broken": "1 Ga–O and 4 Zn–O", "bonds_made": "2 Zn–O"}, "saddle": {"its_unstable_mode_moves_most": "H", "hydrogen": [{"nearest_O_Å": 1.206, "next_O_Å": 1.29, "between_those_O_Å": 2.41, "nearest_O's_metals": "Ga at 1.91 Å (5 O), Zn at 2.03 Å (3 O), Zn at 2.07 Å (4 O)", "Bader_charge_e": 0.6}], "atoms_within_3.5_Å_of_the_moving_H_xyz": "H 0.00 0.00 0.00; O -0.07 -1.20 0.04; O 0.69 1.09 0.09; Zn 1.74 -0.46 -0.62; Ga -1.20 -1.42 1.57; Zn 0.32 1.42 1.95; O -2.59 -0.58 0.30; O -1.33 0.27 2.42; Zn 1.08 2.70 -1.03; O 1.78 -0.22 -2.53; Zn -0.27 -2.92 -1.02; Ga -2.57 -1.26 -1.43; O -1.95 2.47 0.68; O -1.46 -0.81 -2.85; Ga -3.03 1.00 1.07; O 0.18 -2.10 2.76", "imaginary_wavenumber_cm⁻¹": 1134}, "end": {"hydrogen_is": "a hydroxyl", "hydrogen": [{"nearest_O_Å": 0.972, "next_O_Å": 2.17, "between_those_O_Å": 2.92, "nearest_O's_metals": "Zn at 2.00 Å (4 O), Zn at 2.08 Å (4 O), Zn at 2.11 Å (4 O)", "Bader_charge_e": 0.58}]}, "end_over_the_start_eV": {"r²SCAN": 0.27, "HSE06": 0.26, "DD-PBE0": 0.22, "HISS": 0.12, "HSE06, relaxed": 0.18}, "barrier_eV": {"r²SCAN": 1.22, "HSE06": 1.23, "DD-PBE0": 1.22, "HISS": 1.19, "HSE06, relaxed": 1.23}, "barrier's_range_across_methods": {"eV": 0.04, "percent_of_their_mean": 3}, "zero-point_change_eV": -0.09, "rates": {"100 °C": {"prefactor_THz": 880.0, "log10_of_the_rate_per_second": {"r²SCAN": -1.5, "HSE06": -1.7, "DD-PBE0": -1.6, "HISS": -1.2, "HSE06, relaxed": -1.7}, "range_in_decades": 0.5, "H's_rate_over_D's": 6.0}, "250 °C": {"prefactor_THz": 250.0, "log10_of_the_rate_per_second": {"r²SCAN": 2.7, "HSE06": 2.5, "DD-PBE0": 2.6, "HISS": 2.9, "HSE06, relaxed": 2.5}, "range_in_decades": 0.4, "H's_rate_over_D's": 3.3}, "400 °C": {"prefactor_THz": 130.0, "log10_of_the_rate_per_second": {"r²SCAN": 5.0, "HSE06": 4.9, "DD-PBE0": 5.0, "HISS": 5.2, "HSE06, relaxed": 4.9}, "range_in_decades": 0.3, "H's_rate_over_D's": 2.6}}}]}, {"charge": "−1", "start": {"hydrogen_is": "H on metal", "hydrogen": [{"nearest_O_Å": 2.651, "its_metals": "Zn at 1.72 Å (3 O), Zn at 1.73 Å (3 O)", "Bader_charge_e": -0.46}]}, "search": "22 relaxations at neighbouring places, 23 NEBs and 23 saddles", "hops": [{"hop": "H moves among the metals", "saddles_on_the_way": 1, "H_moves_Å": [2.2], "film's_change": {"furthest_move": "O by 1.59 Å", "move_over_0.5_Å": "5 O, 4 Zn and 1 Ga", "bonds_broken": "2 Ga–O and 4 Zn–O", "bonds_made": "3 Ga–O and 4 Zn–O"}, "saddle": {"its_unstable_mode_moves_most": "H", "hydrogen": [{"nearest_O_Å": 2.333, "its_metals": "Zn at 1.53 Å (2 O), Ga at 1.82 Å (4 O)", "Bader_charge_e": -0.41}], "atoms_within_3.5_Å_of_the_moving_H_xyz": "H 0.00 0.00 0.00; Zn 1.23 0.41 0.82; Ga -1.54 0.95 0.23; O -2.14 -0.50 -0.78; O -0.62 2.44 -0.49; O 2.39 -0.95 -0.04; O -1.44 0.88 2.07; Zn -1.03 -0.84 -2.38; O 0.45 -2.08 -2.05; O -0.05 0.75 -3.11; Ga 2.20 -1.61 -1.76; O 2.19 1.18 2.17; O -1.46 -3.05 0.51; Zn 0.06 -3.36 -0.66", "imaginary_wavenumber_cm⁻¹": 116}, "end": {"hydrogen_is": "H on metal", "hydrogen": [{"nearest_O_Å": 2.347, "its_metals": "Zn at 1.58 Å (3 O), Ga at 1.86 Å (4 O)", "Bader_charge_e": -0.42}]}, "end_over_the_start_eV": {"r²SCAN": 0.73, "HSE06": 0.76, "DD-PBE0": 0.78, "HISS": 0.8, "HSE06, relaxed": 0.76}, "barrier_eV": {"r²SCAN": 0.91, "HSE06": 0.95, "DD-PBE0": 0.98, "HISS": 1.01, "HSE06, relaxed": 0.95}, "barrier's_range_across_methods": {"eV": 0.1, "percent_of_their_mean": 11}, "zero-point_change_eV": 0.02, "rates": {"100 °C": {"prefactor_THz": 6.3, "log10_of_the_rate_per_second": {"r²SCAN": 0.5, "HSE06": 0.0, "DD-PBE0": -0.4, "HISS": -0.9, "HSE06, relaxed": 0.0}, "range_in_decades": 1.4, "H's_rate_over_D's": 0.8}, "250 °C": {"prefactor_THz": 8.2, "log10_of_the_rate_per_second": {"r²SCAN": 4.2, "HSE06": 3.8, "DD-PBE0": 3.5, "HISS": 3.2, "HSE06, relaxed": 3.8}, "range_in_decades": 1.0, "H's_rate_over_D's": 0.9}, "400 °C": {"prefactor_THz": 9.4, "log10_of_the_rate_per_second": {"r²SCAN": 6.2, "HSE06": 5.9, "DD-PBE0": 5.7, "HISS": 5.4, "HSE06, relaxed": 5.9}, "range_in_decades": 0.8, "H's_rate_over_D's": 0.9}}}, {"hop": "from H on metal to a hydroxyl", "saddles_on_the_way": 1, "H_moves_Å": [2.31], "film's_change": {"furthest_move": "O by 0.93 Å", "move_over_0.5_Å": "3 O and 2 Zn", "bonds_broken": "1 Ga–O and 4 Zn–O", "bonds_made": "1 Ga–O and 2 Zn–O"}, "saddle": {"its_unstable_mode_moves_most": "H", "hydrogen": [{"nearest_O_Å": 1.26, "next_O_Å": 2.83, "between_those_O_Å": 3.05, "nearest_O's_metals": "Ga at 1.88 Å (4 O), Ga at 1.89 Å (4 O)", "Bader_charge_e": 0.09}], "atoms_within_3.5_Å_of_the_moving_H_xyz": "H 0.00 0.00 0.00; O -1.12 0.58 0.05; Zn 1.58 0.09 -0.95; Zn 0.74 -1.43 1.06; Ga -1.11 0.74 -1.83; Ga -1.91 -0.40 1.45; O -1.13 -2.06 1.58; O 0.48 1.58 -2.34; O 2.82 0.92 0.26; O 1.08 -0.47 2.74; O -1.44 -0.87 -2.63; Zn 2.49 0.67 2.17", "imaginary_wavenumber_cm⁻¹": 1143}, "end": {"hydrogen_is": "a hydroxyl", "hydrogen": [{"nearest_O_Å": 0.965, "next_O_Å": 2.57, "between_those_O_Å": 3.11, "nearest_O's_metals": "Ga at 1.89 Å (4 O), Ga at 2.08 Å (5 O)", "Bader_charge_e": 0.59}], "trapped_electrons": {"of_the_highest_filled_level": "Ga with 3 O has 21% (and gains 0.61 e), Zn with 3 O has 20% (and gains 0.47 e)", "closest_of_those_metals": "Ga–Zn at 2.39 Å, against 2.72 in the perfect film"}}, "end_over_the_start_eV": {"r²SCAN": 1.28, "HSE06": 1.32, "DD-PBE0": 1.45, "HISS": 1.62, "HSE06, relaxed": 1.32}, "barrier_eV": {"r²SCAN": 1.63, "HSE06": 1.69, "DD-PBE0": 1.78, "HISS": 1.89, "HSE06, relaxed": 1.68}, "barrier's_range_across_methods": {"eV": 0.26, "percent_of_their_mean": 15}, "zero-point_change_eV": -0.07, "rates": {"100 °C": {"prefactor_THz": 1600.0, "log10_of_the_rate_per_second": {"r²SCAN": -6.8, "HSE06": -7.6, "DD-PBE0": -8.8, "HISS": -10.4, "HSE06, relaxed": -7.5}, "range_in_decades": 3.6, "H's_rate_over_D's": 3.0}, "250 °C": {"prefactor_THz": 740.0, "log10_of_the_rate_per_second": {"r²SCAN": -0.8, "HSE06": -1.4, "DD-PBE0": -2.3, "HISS": -3.4, "HSE06, relaxed": -1.4}, "range_in_decades": 2.5, "H's_rate_over_D's": 2.0}, "400 °C": {"prefactor_THz": 550.0, "log10_of_the_rate_per_second": {"r²SCAN": 2.5, "HSE06": 2.1, "DD-PBE0": 1.4, "HISS": 0.6, "HSE06, relaxed": 2.1}, "range_in_decades": 2.0, "H's_rate_over_D's": 1.7}}}]}], "note_on_the_runs": "A run of rough relaxations has up to four, with the time of all and the steps of the longest.", "run_times": ["rough r²SCAN relaxations of a search, in our DFT code, 16 runs (169 atoms): 234 to 2,438 s each on 4 vCPUs (AMD EPYC, Intel Xeon).", "rough r²SCAN bands, with their saddles and descents, in our DFT code, 47 runs (169 atoms): 247 to 7,785 s each on 4 vCPUs (AMD EPYC, Intel Xeon).", "rough r²SCAN bands, with their saddles and descents, in our DFT code, 21 runs (169 atoms): 124 to 2,750 s each on 8 vCPUs (AMD EPYC, Intel Xeon).", "r²SCAN saddle search and single point, in our DFT code, 5 runs (169 atoms): 395 to 485 s each on 8 vCPUs (AMD EPYC 9755).", "single points in HSE06, DD-PBE0, HISS, with the search for lower states, in our DFT code, 10 runs (169 atoms): 38 to 61 s each on one H100.", "HSE06 saddle search and single point, in our DFT code, 5 runs (169 atoms): 25 to 43 s each on one H100.", "r²SCAN relaxation and single point, in our DFT code, 5 runs (169 atoms): 287 to 436 s each on 8 vCPUs (AMD EPYC 9755).", "HSE06 relaxation and single point, in our DFT code, 5 runs (169 atoms): 21 to 29 s each on one H100.", "the whole cell's rough r²SCAN force constants, by finite differences, in our DFT code, 3 runs (169 atoms): 161 to 223 s each on one H100.", "the whole cell's rough r²SCAN force constants, by finite differences, in our DFT code, 5 runs (169 atoms): 4,902 to 7,707 s each on 16 vCPUs (AMD EPYC, AMD EPYC 9755).", "single points in r²SCAN, HSE06, DD-PBE0, HISS, with the search for lower states, in our DFT code, 2 runs (169 atoms): 41 to 50 s each on one H100."]}